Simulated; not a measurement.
{"title": "First ligand exchange, on β-Si₃N₄(0001) with 6.0 NH₂ and 6.0 NH per nm²: HfCl₄ binds at N–H and loses Cl as HCl", "sort": "first ligand exchange", "process": "Steps of this sort occur in a precursor's half-cycle of atomic layer deposition. These molecules and this surface are one of many combinations that were calculated for comparison, and need not be a working process.", "equation": "N–H* + HfCl₄ → N–HfCl₃* + HCl", "notation": "A star marks what is bound to the surface.", "surface": "β-Si₃N₄(0001) with 6.0 NH₂ and 6.0 NH per nm²", "molecules": ["HfCl₄, hafnium tetrachloride", "HCl, hydrogen chloride"], "series": [{"series": "on several surfaces: HfCl₄ binds at X–H and loses Cl as HCl", "what_changes": "the surface", "here": "β-Si₃N₄(0001) with 6.0 NH₂ and 6.0 NH per nm²"}, {"series": "on β-Si₃N₄(0001) with 6.0 NH₂ and 6.0 NH per nm²: MCl₄ binds at N–H and loses Cl as HCl", "what_changes": "the central atom M", "here": "Hf"}, {"series": "on β-Si₃N₄(0001) with 6.0 NH₂ and 6.0 NH per nm²: HfL₄ binds at N–H and loses L as HL", "what_changes": "the ligand L", "here": "Cl"}, {"series": "on β-Si₃N₄(0001) with 6.0 NH₂ and 6.0 NH per nm²: HfCl₄ loses one Cl after another, the first as it arrives from the gas", "what_changes": "the number of ligands already lost", "here": 0}], "method": {"slab": "The slab was cut from the bulk crystal, with five atomic planes. Its lowest layers are held at the bulk's places, and their cut bonds are capped with H. Its top was annealed with the learned potential PET-MAD-S 1.6, and r²SCAN+rVV10 then chose among several forms. The cell has r²SCAN+rVV10's own lattice constants. The crystal's own narrow channels run straight through the slab, to its held back. For this record DFT relaxed all but the 60 held atoms of the slab's 159 (Si₄₅N₆₉H₄₅), in a periodic cell of 13.16 by 13.16 Å at 120° (1.50 nm²) that is 25 Å high.", "dft": "Plane-wave PAW DFT in our DFT code, with a cutoff of 510 eV (around which the plane waves fade out), the Γ point alone, Gaussian smearing of 0.01 eV and a dipole correction. Each gas is one molecule in a box, at the same cutoff. Structures were converged on r²SCAN+rVV10's own forces, to 0.03 eV/Å unless a doubt says otherwise, by our optimiser, in which a learned potential only chooses the next point. Each energy is then a single point with a search for lower electronic states, magnetic ones included. The values in HSE06-D3(BJ), rev-vdW-DF2, RPBE and ωB97M-V are such single points on r²SCAN+rVV10's structures, and not those methods' own minima or saddles. RPBE has no dispersion term, so can put a state that dispersion binds, as it does a large adsorbed molecule, far too high.", "search": "Paths were searched with the potential PET-MAD (PET-MAD-S 1.6, learned from r²SCAN without spin), with D3(BJ) added. From 26 choices of reacting atoms it relaxed 238 poses with the bonds half made, tried to climb from 37 of them to saddles, and drove the bonds from 20 other starts, and found 22 paths, repeats included. The choices were of these sorts: at an NH₂ bonded to one Si, with that group's own hydrogen; at an NH₂ bonded to one Si, with the proton brought to an NH bonded to two Si; at an NH₂ bonded to one Si, with the proton brought to an NH₂ bonded to one Si; at an NH bonded to two Si, with that group's own hydrogen; at an NH bonded to two Si, with the proton brought to an NH₂ bonded to one Si; at an NH bonded to two Si, with the proton brought to an NH bonded to two Si; at an NH bonded to two Si, with that group's own hydrogen, from a start that also touches an NH₂ bonded to one Si; at an NH₂ bonded to one Si, with that group's own hydrogen, from a start that also touches an NH bonded to two Si; and 1 more. A second learned potential made 145 further searches for saddles and relaxed 200 poses of the adsorbed gas. 8 of the lowest paths were then tried in DFT. The record gives one that runs downhill from the gas if there is one, and otherwise the lowest, preferring those without side reactions. Each saddle has a negative curvature in DFT, and was followed down on both sides. A lower path, or another reaction altogether, may exist. Any barrier between the gas and the path's start wasn't searched for in DFT.", "zero_point_terms": "They are harmonic, from the vibrations of 13 atoms at and around the reacting bonds, with all the others held. Each is for r²SCAN+rVV10's own states, and needn't suit a method whose value is between others.", "warnings": "The optimiser's points go through the program's interface for dynamics, which can warn of a trajectory's energy whenever the search jumps to an unrelated structure. A real change of electronic state at a given structure shows against its single point, and is then listed as a doubt."}, "known_errors": ["This sort of step missed our check against measurements. Against 4 measured apparent activation energies, of silanes with silica's OH and of water with Al–CH₃, with zero-point terms added, r²SCAN+rVV10 was off by 0.27 eV on average (31% of their mean size), and too low in 2. On the same structures the error was 0.26 eV (30%) in HSE06-D3(BJ), 0.28 eV (33%) in rev-vdW-DF2, 0.48 eV (56%) in RPBE. Of 5 differences over 0.3 eV between those cases, r²SCAN+rVV10 had the right sign in 3, and was off by 0.45 eV (55%) on average. One reference was measured in supercritical CO₂, and one is our slope through two measured rates. No barrier of a metal precursor, or on a nitride, was checked. As a rough test of energies, one molecule's ligand exchanges in r²SCAN+rVV10 released this share of a whole cycle's measured heat, which includes the film's condensation: 72% for Al₂O₃.", "In 97 random steps of this kind, searched with one potential, a second search with twice the tries found a path more than 0.1 eV lower, or one with no barrier, in 16, where barriers averaged 0.9 eV. Three slower ones hadn't ended, and neither search can find a mechanism that wasn't among its routes.", "On our structures, mostly of non-metals, VASP's single points repeated 133 of r²SCAN+rVV10's barriers to 0.008 eV on average (1% of their mean size), and 159 reaction energies to 0.012 eV (1%). A finer k-mesh moved such values by under 0.01 eV on average (under 1%), and by 0.17 eV at most.", "Energies are electronic ones, extrapolated to no smearing, with no zero-point, thermal or entropy terms and no spin–orbit coupling. They hold for this slab and coverage, and the slab's size wasn't varied for this case."], "doubts": ["Some of these results are doubtful; see the notes after them."], "reacting_bonds": {"site_and_mechanism": "at an NH₂ bonded to one Si, with the proton brought to an NH₂ bonded to one Si (as the search began, since a pair that it drew together doesn't meet on the path)", "bonds_to_form": ["Hf160–N134"], "bonds_to_break": ["N134–H137", "Hf160–Cl161"], "pairs_that_the_search_drew_together": ["H137–Cl161", "H137–N143"]}, "outcome": "Two saddles were found on the path. The path's largest rise is from the adsorbed complex to the products apart.", "values": [{"quantity": "barrier", "definition": "The energy of saddle 2 less that of the adsorbed complex. It's the path's largest rise from a minimum to a later saddle. The path itself starts 0.50 eV above the latter, and no barrier between those two was calculated. In RPBE and ωB97M-V, another of the path's saddles or minima gives a larger value, which is the one given.", "eV": {"r²SCAN+rVV10": 0.9, "HSE06-D3(BJ)": 0.89, "rev-vdW-DF2": 0.92, "RPBE": 1.26, "ωB97M-V": 0.83}, "agreement": "The slab's 4 methods with dispersion span 0.09 eV, or 10% of r²SCAN+rVV10's value.", "zero_point_term_to_add_eV": {"r²SCAN+rVV10": -0.14}}, {"quantity": "saddle's energy from the gas", "definition": "The energy of saddle 2 less that of the reactants apart. It's negative where the saddle lies below the gas's level. In RPBE and ωB97M-V, another of the path's saddles or minima gives a larger value, which is the one given.", "eV": {"r²SCAN+rVV10": -0.45, "HSE06-D3(BJ)": -0.65, "rev-vdW-DF2": -0.2, "RPBE": 1.19, "ωB97M-V": -0.59}, "agreement": "The slab's 4 methods with dispersion agree on the sign, and span 0.45 eV, or 100% of r²SCAN+rVV10's value. RPBE, without dispersion, has the opposite sign to r²SCAN+rVV10.", "zero_point_term_to_add_eV": {"r²SCAN+rVV10": -0.08}}, {"quantity": "reverse barrier, out of an earlier well", "definition": "The energy of saddle 1 less that of intermediate 1. It's the largest such rise on the way back from the path's end. Intermediate 1 comes before the step's own change is complete, and from the path's end back to it the largest rise is only 0.21 eV in r²SCAN+rVV10.", "eV": {"r²SCAN+rVV10": 0.76, "HSE06-D3(BJ)": 0.78, "rev-vdW-DF2": 0.73, "RPBE": 0.64, "ωB97M-V": 0.74}, "agreement": "The slab's 4 methods with dispersion span 0.05 eV, or 7% of r²SCAN+rVV10's value.", "zero_point_term_to_add_eV": {"r²SCAN+rVV10": 0.0}}, {"quantity": "largest rise", "definition": "Each method's own largest rise from one state to a later one, between the reactants and the products, among the states that it calculated. In r²SCAN+rVV10 it's from the adsorbed complex to the products apart.", "eV": {"r²SCAN+rVV10": 1.14, "HSE06-D3(BJ)": 1.12, "rev-vdW-DF2": 1.09, "RPBE": 1.26, "ωB97M-V": 1.01}, "agreement": "The slab's 4 methods with dispersion span 0.13 eV, or 11% of r²SCAN+rVV10's value.", "zero_point_term_to_add_eV": {"r²SCAN+rVV10": -0.17}}, {"quantity": "adsorption energy", "definition": "The energy of the adsorbed complex less that of the reactants apart. It's negative where the gas binds, before it reacts. Only places near the reacting sites were searched.", "eV": {"r²SCAN+rVV10": -1.35, "HSE06-D3(BJ)": -1.53, "rev-vdW-DF2": -1.13, "RPBE": -0.07, "ωB97M-V": -1.43}, "agreement": "The slab's 4 methods with dispersion agree on the sign, and span 0.40 eV, or 30% of r²SCAN+rVV10's value. RPBE, without dispersion, has the same sign as r²SCAN+rVV10.", "zero_point_term_to_add_eV": {"r²SCAN+rVV10": 0.05}}, {"quantity": "reaction energy", "definition": "The energy of the products apart less that of the reactants apart. It's negative where the step releases energy. The surface after was relaxed from this path's end, and may not be in its lowest form.", "eV": {"r²SCAN+rVV10": -0.21, "HSE06-D3(BJ)": -0.41, "rev-vdW-DF2": -0.03, "RPBE": 0.83, "ωB97M-V": -0.42}, "agreement": "The slab's 4 methods with dispersion agree on the sign, and span 0.39 eV, or 186% of r²SCAN+rVV10's value. RPBE, without dispersion, has the opposite sign to r²SCAN+rVV10.", "zero_point_term_to_add_eV": {"r²SCAN+rVV10": -0.12}}, {"quantity": "reaction energy to the lowest product found", "definition": "The same equation's energy, to the lowest product of a separate search over sites and conformers, which a learned potential proposed and DFT relaxed. No path to that product was calculated. This case's series take this value. Its route or site, before it relaxed: at an NH bonded to two Si, with the proton brought to an NH₂ bonded to one Si. In it N97 is bonded to Si86, Si70 and Hf160; N144 is bonded to H145, H150, Si90 and Hf160; Hf160 is bonded to N97, N144, N134, Cl161, Cl164, N152, Cl163 and Si86.", "eV": {"r²SCAN+rVV10": -0.71, "HSE06-D3(BJ)": -1.01, "rev-vdW-DF2": -0.51, "RPBE": 0.59, "ωB97M-V": -0.94}, "agreement": "The slab's 4 methods with dispersion agree on the sign, and span 0.50 eV, or 70% of r²SCAN+rVV10's value. RPBE, without dispersion, has the opposite sign to r²SCAN+rVV10."}, {"quantity": "reaction energy before anything leaves", "definition": "The energy of the path's end less that of the reactants apart.", "eV": {"r²SCAN+rVV10": -0.66, "HSE06-D3(BJ)": -0.86, "rev-vdW-DF2": -0.43, "RPBE": 0.87, "ωB97M-V": -0.82}, "agreement": "The slab's 4 methods with dispersion agree on the sign, and span 0.43 eV, or 65% of r²SCAN+rVV10's value. RPBE, without dispersion, has the opposite sign to r²SCAN+rVV10.", "zero_point_term_to_add_eV": {"r²SCAN+rVV10": -0.07}}, {"quantity": "desorption energy of what leaves", "definition": "The energy of the products apart less that of the path's end. It includes the surface's relaxation afterwards, and no barrier to it was searched for.", "eV": {"r²SCAN+rVV10": 0.45, "HSE06-D3(BJ)": 0.45, "rev-vdW-DF2": 0.39, "RPBE": -0.04, "ωB97M-V": 0.4}, "agreement": "The slab's 4 methods with dispersion agree on the sign, and span 0.06 eV, or 13% of r²SCAN+rVV10's value. RPBE, without dispersion, has the opposite sign to r²SCAN+rVV10.", "zero_point_term_to_add_eV": {"r²SCAN+rVV10": -0.05}}], "rate_constants": {"about": "log₁₀ of rates in s⁻¹ over one saddle at one site, by harmonic transition-state theory. Each takes its method's energies, and r²SCAN+rVV10's quantum vibrations of the atoms that the zero-point terms cover, with those under 50 cm⁻¹ raised to that. The spread is that of the methods with dispersion. It isn't the whole error, since tunnelling, other paths, anharmonic motion and the other atoms' entropy are left out. None is given where a barrier is too low for the theory, or from a molecule that the method binds by under 3kT. They haven't been checked against measurements, and aren't rates of growth or etching.", "tables": [{"of": "From the gas over saddle 2. It's for a free site and an ideal gas at 1 Torr, and holds while adsorbed molecules mostly desorb again. None is given where they would mostly fill the site. In RPBE and ωB97M-V another saddle or minimum gives a larger rise, so there the step is probably slower. The products lie above this saddle, so the whole step can be far slower.", "rates": [{"celsius": 200, "log10_per_second": {"r²SCAN+rVV10": null, "HSE06-D3(BJ)": null, "rev-vdW-DF2": 3.0, "RPBE": -11.0, "ωB97M-V": null}}, {"celsius": 300, "log10_per_second": {"r²SCAN+rVV10": null, "HSE06-D3(BJ)": null, "rev-vdW-DF2": 2.6, "RPBE": -8.9, "ωB97M-V": null}}, {"celsius": 400, "log10_per_second": {"r²SCAN+rVV10": 4.2, "HSE06-D3(BJ)": null, "rev-vdW-DF2": 2.4, "RPBE": -7.5, "ωB97M-V": null}}]}, {"of": "From the adsorbed complex over saddle 2. The molecule can desorb instead, so this doesn't rank gases by how readily they react. In RPBE and ωB97M-V another saddle or minimum gives a larger rise, so there the step is probably slower. The products lie above this saddle, so the whole step can be far slower.", "rates": [{"celsius": 100, "log10_per_second": {"r²SCAN+rVV10": 2.3, "HSE06-D3(BJ)": 2.4, "rev-vdW-DF2": 1.9, "RPBE": null, "ωB97M-V": 3.7}, "spread_in_decades": 1.8}, {"celsius": 200, "log10_per_second": {"r²SCAN+rVV10": 4.5, "HSE06-D3(BJ)": 4.6, "rev-vdW-DF2": 4.2, "RPBE": null, "ωB97M-V": 5.7}, "spread_in_decades": 1.5}, {"celsius": 300, "log10_per_second": {"r²SCAN+rVV10": 6.0, "HSE06-D3(BJ)": 6.1, "rev-vdW-DF2": 5.8, "RPBE": null, "ωB97M-V": 6.9}, "spread_in_decades": 1.1}, {"celsius": 400, "log10_per_second": {"r²SCAN+rVV10": 7.1, "HSE06-D3(BJ)": 7.1, "rev-vdW-DF2": 6.9, "RPBE": null, "ωB97M-V": 7.9}, "spread_in_decades": 1.0}]}, {"of": "Backwards from intermediate 1 over saddle 1.", "rates": [{"celsius": 100, "log10_per_second": {"r²SCAN+rVV10": 2.1, "HSE06-D3(BJ)": 1.8, "rev-vdW-DF2": 2.5, "RPBE": 3.7, "ωB97M-V": 2.3}, "spread_in_decades": 0.7}, {"celsius": 200, "log10_per_second": {"r²SCAN+rVV10": 4.3, "HSE06-D3(BJ)": 4.1, "rev-vdW-DF2": 4.6, "RPBE": null, "ωB97M-V": 4.4}, "spread_in_decades": 0.5}, {"celsius": 300, "log10_per_second": {"r²SCAN+rVV10": 5.7, "HSE06-D3(BJ)": 5.5, "rev-vdW-DF2": 5.9, "RPBE": null, "ωB97M-V": 5.8}, "spread_in_decades": 0.4}, {"celsius": 400, "log10_per_second": {"r²SCAN+rVV10": 6.7, "HSE06-D3(BJ)": 6.5, "rev-vdW-DF2": 6.9, "RPBE": null, "ωB97M-V": 6.8}, "spread_in_decades": 0.4}]}]}, "states": {"about": "All of these are r²SCAN+rVV10's, unless a key names another method. An atom's number is its place in the cell, and a bonded neighbour is any atom within about 1.3 times the sum of the covalent radii, which at a saddle can be a mere contact. Energies count from the surface before the step, with any arriving gas far away. An imaginary wavenumber is from DFT's curvature along a direction that the optimiser's model gave, so its size is a lower limit. Stiff vibrations are the harmonic ones above 1300 cm⁻¹, of the atoms around the reacting bonds alone. A slab's gap and edges are those of the whole thin slab at its k-points, surface states and underside included, so they aren't the material's own. Where a molecule has no bound empty level, its LUMO is a state of its box. The dipole is the whole cell's, and is positive where its positive end is on top.", "in_order": [{"state": "the surface before the step", "is": "a minimum", "lengths_Å": {"N134–H137": 1.01, "H137–N143": 3.89}, "stiff_vibrations_per_cm": [1533, 1538, 3524, 3525, 3624, 3625], "bonded_neighbours_Å": {"N134": "H140 1.01, H137 1.01, Si86 1.73", "H137": "N134 1.01", "N143": "H149 1.01, H147 1.01, Si89 1.73"}, "bader_charges_e": {"N134": -1.57, "H137": 0.36, "N143": -1.57}, "gap_eV": {"r²SCAN+rVV10": 3.73, "HSE06-D3(BJ)": 4.21}, "band_edges_from_the_vacuum_eV": {"r²SCAN+rVV10": {"highest_filled": -4.25, "lowest_empty": -0.52}, "HSE06-D3(BJ)": {"highest_filled": -4.84, "lowest_empty": -0.63}}, "dipole_e_Å": 0.76}, {"state": "the arriving gas", "is": "a molecule of HfCl₄", "lengths_Å": {"Hf160–Cl161": 2.3}, "bonded_neighbours_Å": {"Hf160": "Cl164 2.30, Cl161 2.30, Cl163 2.30, Cl162 2.30", "Cl161": "Hf160 2.30"}, "bader_charges_e": {"Hf160": 2.39, "Cl161": -0.6}, "homo_lumo_gap_eV": {"r²SCAN+rVV10": 5.88, "HSE06-D3(BJ)": 6.82}}, {"state": "the adsorbed complex", "is": "a minimum off the path, the lowest that was found with the gas whole and none of the step's bonds parted, which may lie at another site", "energy_eV": -1.35, "lengths_Å": {"Hf160–Cl161": 2.35, "Hf160–N134": 2.34, "Hf160–H140": 2.7}, "stiff_vibrations_per_cm": [1543, 1570, 3208, 3398, 3537, 3628], "bonded_neighbours_Å": {"N134": "H140 1.02, H137 1.03, Si86 1.80, Hf160 2.34", "H140": "N134 1.02", "Hf160": "Cl164 2.34, Cl161 2.35, Cl162 2.35, Cl163 2.36, N134 2.34", "Cl161": "Hf160 2.35"}, "bader_charges_e": {"N134": -1.59, "H140": 0.38, "Hf160": 2.46, "Cl161": -0.63, "sum over the atoms from the gas": -0.11}, "gap_eV": {"r²SCAN+rVV10": 2.85, "HSE06-D3(BJ)": 3.81}, "dipole_e_Å": -0.34}, {"state": "the path's start", "is": "a minimum", "energy_eV": -0.85, "lengths_Å": {"Hf160–N134": 2.59, "N134–H137": 1.01, "Hf160–Cl161": 2.5, "H137–Cl161": 2.44, "H137–N143": 3.57}, "other_bonds_since_the_reactants": "N143–Hf160 and N152–Hf160 formed"}, {"state": "saddle 1", "is": "a saddle", "energy_eV": -0.48, "lengths_Å": {"Hf160–N134": 2.43, "N134–H137": 1.04, "Hf160–Cl161": 3.3, "H137–Cl161": 1.94, "H137–N143": 3.56}, "angles_deg": {"H137–N134–Hf160": 96, "Cl161–Hf160–N134": 58}, "imaginary_wavenumber_per_cm": 75, "stiff_vibrations_per_cm": [1572, 1573, 2984, 3478, 3542, 3552], "bonded_neighbours_Å": {"N134": "H140 1.01, H137 1.04, Si86 1.74, Hf160 2.43", "H137": "N134 1.04", "N143": "H147 1.01, H149 1.02, Si89 1.77, Hf160 2.51", "Hf160": "Cl163 2.34, Cl162 2.42, Cl164 2.51, N134 2.43, N152 2.46, N143 2.51, N95 2.62", "Cl161": "none"}, "bader_charges_e": {"N134": -1.65, "H137": 0.47, "N143": -1.58, "Hf160": 2.51, "Cl161": -0.75}, "gap_eV": {"r²SCAN+rVV10": 3.21, "HSE06-D3(BJ)": 4.21}, "dipole_e_Å": -1.02, "other_bonds_since_the_reactants": "N95–Hf160 and N152–Hf160 formed"}, {"state": "intermediate 1", "is": "a minimum", "energy_eV": -1.24, "lengths_Å": {"Hf160–N134": 2.39, "N134–H137": 1.05, "Hf160–Cl161": 4.49, "H137–Cl161": 2.0, "H137–N143": 3.74}, "stiff_vibrations_per_cm": [1574, 1585, 2903, 3502, 3520, 3570], "bonded_neighbours_Å": {"N134": "H140 1.02, H137 1.05, Si86 1.75, Hf160 2.39", "H137": "N134 1.05", "N143": "H149 1.01, H147 1.01, Si89 1.75, Hf160 2.49", "Hf160": "Cl163 2.35, Cl162 2.40, Cl164 2.44, N134 2.39, N152 2.42, N95 2.44, N143 2.49", "Cl161": "none"}, "bader_charges_e": {"N134": -1.64, "H137": 0.47, "N143": -1.57, "Hf160": 2.51, "Cl161": -0.76}, "gap_eV": {"r²SCAN+rVV10": 3.13, "HSE06-D3(BJ)": 4.12}, "dipole_e_Å": -0.99, "other_bonds_since_the_reactants": "N95–Hf160, N143–Hf160 and N152–Hf160 formed"}, {"state": "saddle 2", "is": "a saddle", "energy_eV": -0.45, "lengths_Å": {"Hf160–N134": 2.17, "N134–H137": 2.08, "Hf160–Cl161": 4.46, "H137–Cl161": 1.31, "H137–N143": 4.01}, "angles_deg": {"H137–N134–Hf160": 97, "Cl161–Hf160–N134": 45}, "imaginary_wavenumber_per_cm": 214, "stiff_vibrations_per_cm": [1592, 2609, 3492, 3529, 3570], "bonded_neighbours_Å": {"N134": "H140 1.01, Si86 1.70, Hf160 2.17", "H137": "Cl161 1.31", "N143": "H149 1.01, H147 1.01, Si89 1.74, Hf160 2.53", "Hf160": "N134 2.17, N95 2.44, N152 2.45, N143 2.53, Cl163 2.39, Cl162 2.40, Cl164 2.54", "Cl161": "H137 1.31"}, "bader_charges_e": {"N134": -1.78, "H137": 0.35, "N143": -1.58, "Hf160": 2.51, "Cl161": -0.39}, "gap_eV": {"r²SCAN+rVV10": 3.52, "HSE06-D3(BJ)": 4.51}, "dipole_e_Å": -0.91, "other_bonds_since_the_reactants": "N95–Hf160 and N152–Hf160 formed"}, {"state": "the path's end", "is": "a minimum", "energy_eV": -0.66, "lengths_Å": {"Hf160–N134": 2.12, "N134–H137": 3.0, "Hf160–Cl161": 4.49, "H137–Cl161": 1.33, "H137–N143": 4.17}, "stiff_vibrations_per_cm": [1591, 2335, 3485, 3564, 3566], "bonded_neighbours_Å": {"N134": "H140 1.01, Si86 1.69, Hf160 2.12", "H137": "Cl161 1.33", "N143": "H149 1.01, H147 1.01, Si89 1.74, Hf160 2.51", "Hf160": "N134 2.12, N95 2.42, N152 2.44, N143 2.51, Cl162 2.40, Cl163 2.45, Cl164 2.55", "Cl161": "H137 1.33"}, "bader_charges_e": {"N134": -1.79, "H137": 0.37, "N143": -1.58, "Hf160": 2.51, "Cl161": -0.44}, "gap_eV": {"r²SCAN+rVV10": 3.5, "HSE06-D3(BJ)": 4.5}, "dipole_e_Å": -0.85, "other_bonds_since_the_reactants": "N95–Hf160, N143–Hf160 and N152–Hf160 formed"}, {"state": "the surface after the step", "is": "a minimum", "lengths_Å": {"Hf160–N134": 2.12}, "stiff_vibrations_per_cm": [1591, 3487, 3570, 3579], "bonded_neighbours_Å": {"N134": "H140 1.01, Si86 1.69, Hf160 2.12", "N143": "H149 1.01, H147 1.01, Si89 1.74, Hf160 2.51", "Hf160": "N134 2.12, N95 2.46, N143 2.51, N152 2.51, Cl163 2.39, Cl162 2.40, Cl164 2.57"}, "bader_charges_e": {"N134": -1.79, "N143": -1.58, "Hf160": 2.51}, "gap_eV": {"r²SCAN+rVV10": 3.7, "HSE06-D3(BJ)": 4.69}, "band_edges_from_the_vacuum_eV": {"r²SCAN+rVV10": {"highest_filled": -6.16, "lowest_empty": -2.46}, "HSE06-D3(BJ)": {"highest_filled": -6.78, "lowest_empty": -2.1}}, "dipole_e_Å": -0.83, "other_bonds_since_the_reactants": "N95–Hf160, N143–Hf160 and N152–Hf160 formed"}, {"state": "the leaving gas", "is": "a molecule of HCl", "lengths_Å": {"H137–Cl161": 1.28}, "stiff_vibrations_per_cm": [2975], "bonded_neighbours_Å": {"H137": "Cl161 1.28", "Cl161": "H137 1.28"}, "bader_charges_e": {"H137": 0.29, "Cl161": -0.29}, "homo_lumo_gap_eV": {"r²SCAN+rVV10": 7.77, "HSE06-D3(BJ)": 8.29}}]}, "structures": {"about": "Positions in Å of the reacting groups and the atoms that hold them, with the vacuum along +z. The slab is periodic in its plane, so two bonded atoms may be printed a cell apart. The minima and saddles are r²SCAN+rVV10's.", "the path's start": "Si86 1.54 9.82 12.96; Si89 3.88 11.61 12.96; N95 2.19 11.39 12.93; N134 2.01 9.30 14.57; H137 2.93 8.91 14.66; H140 1.37 8.65 15.01; N143 4.10 12.28 14.57; H147 3.99 13.28 14.65; H149 4.98 12.05 15.01; N152 0.47 12.60 14.57; Hf160 2.20 11.40 16.08; Cl161 4.22 9.98 16.43; Cl162 -0.03 10.35 16.46; Cl163 2.21 11.42 18.43; Cl164 2.40 13.87 16.43", "saddle 1": "Si86 1.49 9.80 12.98; Si89 3.93 11.57 13.01; N95 2.20 11.39 13.14; N134 1.78 9.27 14.61; H137 2.71 8.88 14.87; H140 1.09 8.65 15.00; N143 4.21 12.10 14.67; H147 4.22 13.09 14.89; H149 5.04 11.69 15.09; N152 0.30 12.53 14.49; Hf160 2.07 11.39 15.76; Cl161 4.31 8.97 15.96; Cl162 0.04 10.58 16.79; Cl163 3.12 11.32 17.85; Cl164 2.18 13.86 16.19", "saddle 2": "Si86 1.53 9.79 13.03; Si89 3.92 11.61 12.96; N95 2.19 11.43 13.14; N134 2.02 9.39 14.62; H137 3.49 8.46 15.77; H140 1.60 8.59 15.07; N143 4.25 12.20 14.56; H147 4.10 13.18 14.80; H149 5.13 11.93 14.98; N152 0.28 12.56 14.49; Hf160 2.10 11.33 15.58; Cl161 4.05 7.38 16.25; Cl162 0.23 10.67 16.93; Cl163 3.69 10.65 17.22; Cl164 2.29 13.74 16.34", "the path's end": "Si86 1.53 9.78 13.03; Si89 3.92 11.60 12.96; N95 2.19 11.43 13.13; N134 2.05 9.41 14.59; H137 4.00 8.61 16.73; H140 1.90 8.52 15.06; N143 4.25 12.17 14.57; H147 4.12 13.15 14.82; H149 5.14 11.87 14.97; N152 0.30 12.55 14.50; Hf160 2.11 11.30 15.55; Cl161 4.21 7.39 16.27; Cl162 0.28 10.67 16.97; Cl163 3.73 10.55 17.23; Cl164 2.33 13.71 16.36"}, "notes_on_the_results": {"doubts": ["Off the path, the search met a minimum at -1.58 eV in r²SCAN+rVV10, in which bonds have already changed (N134–H137 parted). So there may be an easier way, and no value counts from it.", "The path's start lies 0.50 eV above the adsorbed complex. No path up to it was converged, so a higher saddle may lie there. Or a much easier way may start from that complex.", "This path's product lies 0.5 eV above the lowest that was found in r²SCAN+rVV10, so the rise to it is this path's alone, and the step's may be far lower."]}, "run_times": ["search for the step's paths with the learned potential PET-MAD and D3(BJ) (164 atoms): 7,219 s on 16 vCPUs (Intel Xeon).", "first guesses at the step's saddles with the learned potential PET-MAD and D3(BJ) (164 atoms): 988 s on 16 vCPUs (AMD EPYC).", "searches for saddles and their ends with a learned potential, and not DFT, 3 runs (164 atoms): 22 to 717 s each on one shared H100.", "turning groups about their bonds, with no energies: 2 s on 4 vCPUs (AMD EPYC).", "relaxations with a learned potential, and not DFT, 2 runs (162 to 164 atoms): 34 to 35 s each on one shared H100.", "checks of the proposed structures with the learned potential PET-MAD and D3(BJ), 2 runs (164 atoms): 44 to 680 s each on 8 vCPUs (AMD EPYC).", "r²SCAN+rVV10 relaxation in our DFT code, with the learned potential PET-MAD choosing the steps, 10 runs (159 to 164 atoms): 33 to 174 s each on 16 vCPUs (AMD EPYC, Intel Xeon).", "r²SCAN+rVV10 single point in our DFT code, with a search for lower electronic states, 15 runs (159 to 164 atoms): 46 to 130 s each on 16 vCPUs (AMD EPYC).", "r²SCAN+rVV10 relaxation of a molecule in our DFT code, with the learned potential PET-MAD choosing the steps, 2 runs (2 to 5 atoms): 16 to 22 s each on 8 vCPUs (AMD EPYC).", "r²SCAN+rVV10 single point of a molecule in our DFT code, with a search for lower electronic states, 2 runs (2 to 5 atoms): 21 to 28 s each on 8 vCPUs (AMD EPYC, Intel Xeon).", "r²SCAN+rVV10 search for saddles and their ends in our DFT code, with the learned potential PET-MAD choosing the steps (164 atoms): 2,154 s on 16 vCPUs (AMD EPYC).", "search for the lowest product with the learned potential PET-MAD and D3(BJ) (164 atoms): 519 s on 16 vCPUs (AMD EPYC).", "rev-vdW-DF2 single point in our DFT code, with a search for lower electronic states, 3 runs (159 to 164 atoms): 39 to 60 s each on 16 vCPUs (AMD EPYC).", "RPBE single point in our DFT code, with a search for lower electronic states, 3 runs (159 to 164 atoms): 31 to 35 s each on 16 vCPUs (AMD EPYC, Intel Xeon).", "HSE06-D3(BJ) single point in our DFT code, with a search for lower electronic states, 3 runs (159 to 164 atoms): 13 to 22 s each on one H200.", "ωB97M-V single point in our DFT code, with a search for lower electronic states, 3 runs (159 to 164 atoms): 23 to 34 s each on one H200.", "rev-vdW-DF2 single point of a molecule in our DFT code, with a search for lower electronic states, 2 runs (2 to 5 atoms): 14 to 20 s each on 8 vCPUs (AMD EPYC, Intel Xeon).", "RPBE single point of a molecule in our DFT code, with a search for lower electronic states, 2 runs (2 to 5 atoms): 6 to 10 s each on 8 vCPUs (AMD EPYC, Intel Xeon).", "HSE06-D3(BJ) single point of a molecule in our DFT code, with a search for lower electronic states, 2 runs (2 to 5 atoms): 12 to 24 s each on 8 vCPUs (AMD EPYC, Intel Xeon).", "ωB97M-V single point of a molecule in our DFT code, with a search for lower electronic states, 2 runs (2 to 5 atoms): 46 to 48 s each on 8 vCPUs (AMD EPYC, Intel Xeon).", "rev-vdW-DF2 single points on 5 structures in our DFT code, with a search for lower electronic states (164 atoms): 417 s on 16 vCPUs (Intel Xeon).", "RPBE single points on 5 structures in our DFT code, with a search for lower electronic states (164 atoms): 208 s on 16 vCPUs (AMD EPYC).", "HSE06-D3(BJ) single points on 5 structures in our DFT code, with a search for lower electronic states (164 atoms): 71 s on one H100.", "ωB97M-V single points on 5 structures in our DFT code, with a search for lower electronic states (164 atoms): 186 s on one H100.", "r²SCAN+rVV10 force constants by finite differences in our DFT code, 7 runs (159 to 164 atoms): 399 to 885 s each on 16 vCPUs (AMD EPYC).", "r²SCAN+rVV10 force constants by finite differences in our DFT code, 2 runs (2 to 5 atoms): 34 to 83 s each on 8 vCPUs (AMD EPYC, Intel Xeon)."]}